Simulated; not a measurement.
{"formula": "C8H8ClN3S", "space_group": "P-1", "property": "effective masses", "method": {"name": "r²SCAN+rVV10 without spin–orbit coupling or phonons, as the bare bands' conductivity masses, averaged over each edge's carriers at 300 K", "program": "The DFT code and BoltzTraP2 26.3.1"}, "notes": ["A carrier's mass is the harmonic mean over directions.", "The distance to the next band is the least at one k-point, among the states within 0.1 eV of the edge.", "Coordinates of k are in the reciprocal axes of the conventional cell.", "The remaining notes are on the crystal's structure and ground state.", "In a crystal of molecules, the gap in r²SCAN+rVV10 was typically 35 to 45% narrower than by G₀W₀ in our tests."], "caution": "Some of these results are doubtful; see the notes after them.", "values": {"electron_mass_mₑ": 2.7, "electron_masses_by_direction_mₑ": {"at 26° from the normal to the bc plane": 1.1, "at 5° from [101]": 6.0, "at 12° from the normal to the ac plane": 12}, "electron_density_of_states_mass_mₑ": 4.5, "effective_density_of_conduction_states_at_300_K_per_cm3": 2.4e+20, "conduction_bottom_at": "zone-boundary point k = (0.5, 0.5, 0)", "distance_to_the_next_conduction_band_eV": 0.08, "hole_mass_mₑ": 7.8, "hole_masses_by_direction_mₑ": {"at 26° from a": 5.0, "at 9° from [1−10]": 7.1, "at 3° from c": 24}, "hole_density_of_states_mass_mₑ": 7.2, "effective_density_of_valence_states_at_300_K_per_cm3": 4.8e+20, "valence_top_at": "zone-boundary point k = (0, 0.5, 0.5)", "distance_to_the_next_valence_band_eV": 0.02}, "structure": {"cell": {"a": 5.604, "b": 7.644, "c": 11.117, "alpha": 84.54, "beta": 76.42, "gamma": 78.2}, "sites": [["C", "2i", 0.033, 0.1673, 0.2894], ["C", "2i", 0.1783, 0.3084, 0.0799], ["C", "2i", 0.2265, 0.1939, 0.1811], ["C", "2i", 0.3387, 0.8809, 0.9251], ["C", "2i", 0.3676, 0.3279, 0.9774], ["C", "2i", 0.3917, 0.7664, 0.0239], ["C", "2i", 0.4183, 0.3162, 0.4458], ["C", "2i", 0.4693, 0.0981, 0.1762], ["H", "2i", -0.0105, 0.3789, 0.0817], ["H", "2i", 0.0785, 0.0543, 0.3533], ["H", "2i", 0.1514, 0.9542, 0.927], ["H", "2i", 0.1903, 0.5478, 0.4064], ["H", "2i", 0.3133, 0.9077, 0.549], ["H", "2i", 0.3304, 0.4137, 0.898], ["H", "2i", 0.499, 0.5139, 0.3182], ["H", "2i", 0.5093, 0.006, 0.2528], ["N", "2i", 0.1836, 0.73, 0.6894], ["N", "2i", 0.348, 0.7804, 0.5875], ["N", "2i", 0.3641, 0.4712, 0.3848], ["S", "2i", 0.211, 0.2353, 0.5642], ["Cl", "2i", 0.1557, 0.7423, 0.1536]], "relaxed_in": "r²SCAN+rVV10", "starting_structure": "a measured one from the Crystallography Open Database"}, "ground_state": {"method": "r²SCAN+rVV10", "program": "dft", "energy_above_hull_meV_per_atom": 273, "magnetic_order": "none"}, "notes_on_the_results": {"on_the_method": {"known_error": "We have no test on crystals of molecules or on bands as narrow as its holes', whose masses depend strongly on the functional, and whose real carriers often hop as small polarons."}}, "run_times": {"this_property": ["r²SCAN+rVV10 single point with band energies, 6 runs (42 atoms, 24 k-points): from 7 s (bands at 1 k-point) to 30 s (bands at 320 k-points) on 16 vCPUs (AMD EPYC), summing to 1.9 min.", "BoltzTraP2, band interpolation and Boltzmann transport (42 atoms, 5 bands, 595 irreducible k-points): 5 s on 4 vCPUs (AMD EPYC).", "Together these used 31 vCPU-minutes."]}}